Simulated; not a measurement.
{"material": "amorphous La₅₃Hf₂₃Zr₁₇Si₇ oxide", "family": "amorphous high-κ oxides", "design": {"base": "La", "second": "Hf", "second_percent": 23, "third": "Si", "third_percent": 7, "fourth": "Zr", "fourth_percent": 17, "nitrogen": 0}, "nominal_atomic_percent": {"Hf": 8.41, "La": 19.38, "O": 63.44, "Si": 2.56, "Zr": 6.22}, "method": "One cell of this glass, which learned potentials quenched from the melt and DFT then relaxed. One cell's values scatter about the glass's. Springs kept the hot anions from pairing. So fast a quench leaves more disorder than a real glass has, and the composition may really crystallise or unmix. VASP then calculated the cells in r²SCAN+rVV10 at one k-point, without spin. A learned potential proposes how the ions follow a strain or a field, and directions in which it slides are pinned. That can leave one cell's modulus a fifth too high. The moduli are Voigt's averages, an upper bound. Neighbours are counted within 1.32 times the cation's usual distance to its three nearest anions, and their means are over the cations. The mean bond length averages each kind of bond's median. The formation energy is from the elements' crystals and molecules, with no correction. The electrons' responses are plain r²SCAN's. The spectrum is of independent electrons on a finer mesh, with the empty bands raised by HSE06's shift. Tauc's line is fitted where α is 30,000 to 200,000 per cm, and no gap is given where it ends well below the cells' lowest transitions. The index is at 633 nm, from ε∞ in a finite field, with that spectrum's dispersion.", "check_against_measurements": {"summary": "Against measurements on dense films and bulk glasses of oxides and oxynitrides, this method's mean error, and its root-mean-square error in a change, were: density 1% low and 5% (45 cases); Young's modulus 18% low and 21% (29 cases); index 1% high and 3% (34 cases); dielectric constant κ 3% low and 37% (76 cases); Tauc gap 13% low and 23% (31 cases, and 1 with no value). Over amorphous materials of all sorts, they were 1% high and 2% for 50 bond lengths, and 1% high and 13% for 53 coordination numbers. No formation energy or thermal conductivity was compared.", "properties": {"density": {"bar": "met", "least_change_taken_as_resolved": "12%"}, "Young's modulus": {"bar": "missed, with an error in a change of 21% (23% among films), against a bar of 11% and 64% for predicting no change", "least_change_taken_as_resolved": "26%"}, "refractive index": {"bar": "missed, with an error in a change of 4.1% among films, against a bar of 3.5% and 19% for predicting no change", "least_change_taken_as_resolved": "7%"}, "dielectric constant κ": {"bar": "missed, with an error in a change of 37% (45% among films), against a bar of 15% and 90% for predicting no change", "least_change_taken_as_resolved": "57%"}, "Tauc gap": {"bar": "missed, with an error in a change of 23%, against a bar of 9% and 39% for predicting no change", "least_change_taken_as_resolved": "26%"}, "mean bond length": {"bar": "missed, with an error in a change of 2.7% among films, against a bar of 2% and 22% for predicting no change", "least_change_taken_as_resolved": "4%"}, "mean coordination number": {"bar": "missed, with an error in a change of 13% (15% among films), against a bar of 10% and 69% for predicting no change", "least_change_taken_as_resolved": "17%"}}}, "known_limit": "In the comparison with measurements, five of nine films with much La or Zr had a calculated κ of 1.6 to 1.8 times the measured one, though two of LaLuO₃ had a third too little. So a rise in κ that comes from adding either may not be real.", "atoms_in_the_cell": {"Hf": 8, "La": 20, "O": 64, "Si": 3, "Zr": 6}, "density_g_per_cm3": 6.593, "youngs_modulus_gpa": 93.697, "mean_coordination": 6.568, "mean_bond_length_angstrom": 2.327, "formation_energy_ev_per_atom": -3.699, "static_dielectric_constant": 24.603, "refractive_index": 2.053, "tauc_gap_ev": 5.423, "bulk_modulus_gpa": 92.346, "shear_modulus_gpa": 35.201, "electronic_dielectric_constant": 4.094, "hse06_gap_between_levels_at_gamma_ev": 5.3, "failures": [], "structure_from_the_learned_potential": {"cubic_cell_side_angstrom": 11.387, "positions_angstrom": {"Hf": [[1.427, 9.944, 5.126], [6.44, 0.178, 6.134], [0.602, 2.046, 4.934], [3.083, 1.38, 6.997], [8.342, 2.744, 4.753], [8.048, 8.229, 1.404], [9.758, 2.815, 10.774], [1.395, 6.674, 7.268]], "La": [[1.009, 3.932, 2.068], [7.445, 9.676, 9.328], [5.782, 1.771, 9.051], [7.775, 4.174, 1.775], [3.871, 3.773, 0.381], [1.344, 1.063, 9.868], [4.847, 9.856, 3.437], [10.497, 6.157, 3.94], [9.901, 0.415, 7.299], [9.336, 9.684, 4.516], [1.175, 8.686, 2.031], [4.027, 9.176, 7.121], [2.994, 6.532, 4.073], [6.274, 6.238, 9.75], [8.425, 0.453, 1.796], [9.341, 7.277, 7.329], [10.933, 3.896, 7.605], [4.077, 9.245, 10.861], [10.825, 6.221, 10.973], [6.813, 6.092, 4.678]], "O": [[6.054, 5.354, 7.031], [5.444, 8.54, 8.962], [3.75, 5.312, 2.129], [4.098, 4.674, 4.976], [8.218, 7.435, 9.358], [3.175, 8.837, 4.813], [0.174, 8.561, 4.241], [5.932, 5.055, 0.423], [0.699, 1.693, 2.942], [8.821, 2.287, 2.901], [4.045, 6.806, 11.042], [5.998, 9.719, 5.671], [1.247, 8.751, 6.994], [0.494, 3.987, 4.302], [7.992, 2.483, 0.077], [10.003, 4.542, 9.654], [11.293, 11.345, 5.234], [9.21, 9.575, 6.978], [2.594, 10.933, 6.418], [1.889, 4.726, 7.526], [3.308, 6.741, 6.525], [6.938, 3.898, 8.95], [10.36, 4.076, 0.899], [3.673, 8.411, 1.762], [3.267, 1.789, 9.016], [10.332, 10.046, 2.059], [7.524, 0.312, 7.986], [1.035, 1.814, 7.13], [6.16, 0.338, 1.934], [9.697, 7.111, 1.466], [10.49, 2.018, 9.03], [3.549, 2.407, 2.471], [5.855, 11.038, 10.68], [5.208, 2.004, 11.386], [10.082, 2.498, 5.816], [10.991, 10.546, 9.303], [8.735, 7.439, 4.968], [6.393, 3.47, 3.773], [8.621, 4.946, 7.034], [7.16, 6.504, 2.29], [3.882, 11.238, 0.983], [7.17, 2.826, 6.518], [4.506, 2.87, 6.882], [2.512, 10.132, 9.306], [2.127, 10.632, 3.275], [1.028, 6.357, 2.51], [1.238, 10.928, 0.539], [11.234, 6.146, 6.178], [8.636, 9.716, 11.377], [4.881, 0.198, 7.494], [1.843, 5.309, 10.826], [10.255, 0.935, 0.13], [7.612, 9.484, 2.844], [8.177, 0.574, 5.083], [5.182, 0.895, 4.729], [11.315, 7.118, 8.707], [2.464, 7.361, 9.097], [0.372, 8.546, 11.058], [6.311, 8.055, 0.32], [1.83, 2.302, 0.405], [5.142, 7.306, 3.628], [2.626, 2.12, 5.088], [4.016, 5.132, 9.193], [8.682, 4.68, 4.077]], "Si": [[7.231, 4.207, 7.396], [5.314, 0.517, 0.594], [2.98, 6.125, 10.022]], "Zr": [[4.505, 2.744, 4.218], [10.626, 10.347, 0.091], [2.152, 0.78, 1.89], [5.138, 6.725, 1.582], [3.932, 4.765, 7.042], [0.888, 9.028, 9.075]]}}, "structure_relaxed_by_dft": {"cubic_cell_side_angstrom": 11.387, "positions_angstrom": {"Hf": [[1.418, 9.937, 5.123], [6.437, 0.169, 6.138], [0.619, 2.036, 4.958], [3.114, 1.373, 6.992], [8.35, 2.734, 4.755], [8.037, 8.227, 1.387], [9.751, 2.811, 10.758], [1.398, 6.689, 7.271]], "La": [[0.942, 3.901, 2.083], [7.446, 9.675, 9.337], [5.796, 1.766, 9.071], [7.755, 4.138, 1.766], [3.849, 3.78, 0.366], [1.342, 1.084, 9.845], [4.82, 9.851, 3.441], [10.487, 6.164, 3.941], [9.892, 0.418, 7.307], [9.32, 9.683, 4.521], [1.176, 8.677, 2.033], [4.018, 9.174, 7.115], [2.986, 6.518, 4.055], [6.251, 6.245, 9.738], [8.442, 0.436, 1.787], [9.344, 7.273, 7.333], [10.942, 3.906, 7.584], [4.079, 9.261, 10.866], [10.833, 6.223, 10.976], [6.807, 6.068, 4.667]], "O": [[6.051, 5.365, 7.035], [5.443, 8.544, 8.952], [3.762, 5.303, 2.124], [4.106, 4.676, 4.969], [8.214, 7.42, 9.371], [3.145, 8.806, 4.789], [0.162, 8.548, 4.243], [5.925, 5.055, 0.407], [0.714, 1.68, 2.97], [8.83, 2.274, 2.903], [4.036, 6.815, 11.044], [5.975, 9.714, 5.673], [1.246, 8.767, 6.987], [0.489, 3.98, 4.339], [7.984, 2.44, 0.056], [10.018, 4.542, 9.646], [11.29, 11.342, 5.25], [9.185, 9.561, 6.985], [2.617, 10.934, 6.376], [1.884, 4.736, 7.529], [3.307, 6.741, 6.524], [6.929, 3.895, 8.953], [10.303, 4.081, 0.899], [3.66, 8.397, 1.757], [3.286, 1.796, 9.013], [10.357, 10.07, 2.064], [7.52, 0.326, 7.994], [1.053, 1.798, 7.141], [6.185, 0.399, 1.974], [9.698, 7.126, 1.461], [10.496, 2.019, 9.021], [3.554, 2.392, 2.464], [5.882, 11.041, 10.72], [5.191, 2.009, 0.012], [10.084, 2.486, 5.827], [10.989, 10.561, 9.303], [8.71, 7.437, 4.981], [6.408, 3.468, 3.772], [8.623, 4.946, 7.035], [7.161, 6.492, 2.279], [3.914, 11.21, 1.038], [7.167, 2.83, 6.508], [4.514, 2.878, 6.875], [2.52, 10.146, 9.287], [2.125, 10.633, 3.278], [1.011, 6.333, 2.487], [1.278, 10.919, 0.526], [11.24, 6.152, 6.179], [8.657, 9.728, 11.385], [4.887, 0.203, 7.499], [1.819, 5.332, 10.809], [10.311, 0.966, 0.14], [7.615, 9.489, 2.825], [8.181, 0.561, 5.089], [5.175, 0.899, 4.749], [11.328, 7.13, 8.711], [2.47, 7.381, 9.086], [0.384, 8.56, 11.061], [6.298, 8.069, 0.313], [1.815, 2.31, 0.411], [5.141, 7.309, 3.613], [2.641, 2.131, 5.094], [4.007, 5.136, 9.192], [8.694, 4.666, 4.083]], "Si": [[7.226, 4.208, 7.396], [5.33, 0.528, 0.63], [2.973, 6.139, 10.015]], "Zr": [[4.509, 2.747, 4.208], [10.654, 10.366, 0.1], [2.162, 0.78, 1.888], [5.137, 6.721, 1.576], [3.93, 4.769, 7.039], [0.89, 9.045, 9.068]]}}, "run_times": ["melt and quench on the learned potential PET-MAD-S 1.6, 6 runs (101 to 104 atoms): 4,981 to 7,476 s each on 4 vCPUs (Intel Xeon).", "r²SCAN+rVV10 relaxation in VASP, 6 runs (101 to 104 atoms): 451 to 1,642 s each on 16 vCPUs (AMD EPYC, Intel Xeon).", "r²SCAN response to a field in VASP, 4 runs (101 to 104 atoms): 3,038 to 4,367 s each on 16 vCPUs (AMD EPYC).", "r²SCAN+rVV10 force constants in VASP, 4 runs (101 to 104 atoms): 578 to 1,172 s each on 16 vCPUs (AMD EPYC, Intel Xeon).", "r²SCAN+rVV10 elastic constants in VASP, 6 runs (101 to 104 atoms): 1,343 to 3,008 s each on 16 vCPUs (AMD EPYC, Intel Xeon).", "HSE06 levels in VASP, 4 runs (101 to 104 atoms): 371 to 621 s each on 16 vCPUs (AMD EPYC, Intel Xeon).", "r²SCAN optical spectrum in VASP, 4 runs (101 to 104 atoms): 889 to 2,045 s each on 16 vCPUs (AMD EPYC, Intel Xeon)."]}